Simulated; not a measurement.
{"property": "XPS core-level shifts at a defect", "host": "wurtzite AlN", "formula": "AlN", "space_group": "P6_3mc", "defect": "B on a site of Al next to Be on a site of Al", "symbol": "B_Al–Be_Al(-1)", "charge": -1, "series": ["Core-level shifts of Be in wurtzite AlN", "Core-level shifts of B in wurtzite AlN", "Core-level shifts of the host's atoms around a guest on a site of Al next to Be on a site of Al in wurtzite AlN"], "method": "Every value is calculated by DFT, and not measured, in the plane-wave PAW program VASP 6.6.1. The cell has 160 sites, on a lattice from r²SCAN in our DFT code, with one mean-value k-point, a cutoff of 410 eV and the PAW files Al_GW, B_GW, Be_GW and N. The start is the lowest state of this charge in an earlier search of many sites, shapes and spins, in r²SCAN and HSE06. Its relaxation is in the meta-GGA r²SCAN, as a closed shell. That state's bonds, charges and core levels are used to choose at most three atoms, within 5.5 Å of the defect. On that structure, r²SCAN, the screened hybrid HSE06 and the GGA PBEsol give each one's binding energy as the difference of two total energies (ΔSCF), without and with a whole core hole. Its electron leaves the cell, the valence electrons relax, and the atoms and the other core electrons are held. The hole has no spin, and there is no spin–orbit coupling. Such an energy holds a constant of the PAW file, so only its shift is given, from a reference in the same supercell. Our own code aligns each cell with the perfect one by its far atoms' core levels, and takes out the potential of a charged defect's images, as Kumagai and Oba's point charges (Phys. Rev. B 89, 195205) in the crystal's calculated static permittivity. Bader charges are from critic2, with the smooth valence density summed in the whole density's basins, so they can differ from all-electron ones. The warm-ups start from neutral atoms' density, which in a charged cell draws a harmless warning from VASP's mixer (BRMIX).", "definitions": "A positive shift is to a higher binding energy. It's that between two peaks of one sample, with one Fermi level, in the limit of few defects. A defect that moves the Fermi level also moves all the peaks together, which isn't counted. A charged defect's own potential is counted, with no screening by free carriers or by a nearby defect of the other sign. The initial-state part is from the Kohn–Sham core level in the ground state, and the screening part is the rest, which is negative where the electrons screen the hole better than at the reference. The final state is the one that an SCF with a closed shell reached, and there are no satellites, widths or intensities. Few atoms lie beside a dilute defect, so a shift doesn't show that its peak could be seen. A small v is a vacancy.", "lab_check": "This method missed its lab check, whose mark was a mean miss of 25%. On 36 shifts of a host's atom with one or two known bonds changed, r²SCAN's mean miss was 0.63 eV, or 56% of the measured shifts' mean size (59% in HSE06 and 52% in PBEsol). Of the 34 that were measured at 0.3 eV or more, it gave 33 the right sign and 1 almost no shift, but it gave the smaller shift of Si–H in silicon the wrong sign. All are lines of O, C, Si, Ge or As, so no metal's line was checked, and none was measured at a lone defect in a bulk crystal. They are of the same bond at a surface, at an interface or in a film, where its strain, screening and charge differ. Our shift was too large in 13 of the 14 where our defect was charged (mostly O–H), and too small in 15 of the 22 where it was neutral. On 6 shifts between two forms of a guest, mostly in heavily doped or implanted samples, r²SCAN's mean miss was 2.55 eV (89%), with every sign right. Most of that miss is from two shifts in SiO₂ between forms of opposite charge, which it made about 2.5 times too large.", "known_error": "In our tests in r²SCAN, a cell about twice as large moved 35 shifts at 16 charged defects by a mean 0.02 eV (1.5% of their mean size) and at most 0.08, and 12 shifts at 6 neutral ones by a mean 0.04 eV (6%) and at most 0.15, at a deep defect in silicon. A cutoff of 600 eV with harder PAW files for the light elements moved 20 shifts by a mean 0.01 eV (0.7%). Like atoms' core levels in the perfect cells differ by up to 0.04 eV, and mostly by under 0.01, so a shift of under 0.1 eV means little. Searching 61 defects again, with three times the random moves, found a lower state at 7 of their 183 stable charges (4%).", "notes": ["For Be 1s, r²SCAN's initial-state shifts are rough, and so are its screening parts. The whole shifts aren't affected.", "In our test on one pair of gas molecules, the frozen core of this PAW file for B made the B 1s shift 7% larger than all-electron ΔSCF's in PySCF."], "lines": [{"line": "Be 1s", "atom": "Be1", "which": "the defect's own Be", "neighbours_in_r²SCAN": "4 N at 1.79 to 1.98 Å", "Bader_charge_in_r²SCAN_e": 1.7, "against": "the line of Be_Al(-1) in the same crystal", "shift_eV": {"r²SCAN": 0.15, "HSE06": 0.17, "PBEsol": 0.15}, "agreement_between_methods": "The three methods agree on the sign. They span 0.02 eV, or 13% of their mean size.", "parts_in_r²SCAN_eV": {"screening": 0.0}, "alignment_and_images_included_in_r²SCAN_eV": -0.04, "reference_sites_in_r²SCAN": [{"neighbours": "4 N at 1.83 to 1.84 Å", "Bader_charge_e": 1.7}]}, {"line": "B 1s", "atom": "B2", "which": "the defect's own B", "neighbours_in_r²SCAN": "4 N at 1.62 to 1.73 Å", "Bader_charge_in_r²SCAN_e": 2.13, "against": "the line of B_Al(0) in the same crystal", "shift_eV": {"r²SCAN": -0.65, "HSE06": -0.65, "PBEsol": -0.63}, "agreement_between_methods": "The three methods agree on the sign. They span 0.02 eV, or 3% of their mean size.", "parts_in_r²SCAN_eV": {"initial_state": -0.64, "screening": -0.01}, "alignment_and_images_included_in_r²SCAN_eV": -0.46, "reference_sites_in_r²SCAN": [{"neighbours": "4 N at 1.66 to 1.68 Å", "Bader_charge_e": 2.13}]}, {"line": "N 1s", "atom": "N3", "which": "the N whose bonds the defect changes most, or one of several such, which is on or near a site of its own, 1.6 Å from the nearest part of the defect", "neighbours_in_r²SCAN": "1 B at 1.62 Å, 2 Al at 1.91 Å and 1 Be at 1.98 Å", "Bader_charge_in_r²SCAN_e": -2.32, "against": "the line of N in the perfect crystal", "shift_eV": {"r²SCAN": -0.72, "HSE06": -0.71, "PBEsol": -0.65}, "agreement_between_methods": "The three methods agree on the sign. They span 0.07 eV, or 10% of their mean size.", "parts_in_r²SCAN_eV": {"initial_state": -0.55, "screening": -0.17}, "alignment_and_images_included_in_r²SCAN_eV": -0.52, "reference_sites_in_r²SCAN": [{"neighbours": "4 Al at 1.89 to 1.90 Å", "Bader_charge_e": -2.4}]}], "structure_in_r²SCAN": {"shape": "One Be lies on a 4-fold site of Al, with 4 N at 1.79 to 1.98 Å. One B lies on a 4-fold site of Al, with 4 N at 1.62 to 1.73 Å. Those two atoms are 3.04 Å apart.", "largest_force_eV_per_Å": 0.02, "triplet_above_the_closed_shell_at_this_structure_and_k_point_eV": 5.51, "nearest_and_most_shifted_atoms": {"columns": "atom, x, y and z (Å from the defect's middle), Bader charge (e), and initial-state shift (eV; Al 2p, B 1s, Be 1s and N 1s) from its own site in the perfect crystal, or for one of the defect's own atoms from its reference", "rows": ["Be1 -1.521 0.031 0.015 +1.70 +0.15", "B2 1.521 -0.031 -0.015 +2.13 -0.64", "N3 0.194 -0.793 -0.536 -2.32 -0.55", "N4 1.570 -0.019 1.657 -2.33 -0.24", "N5 1.570 1.569 -0.567 -2.32 -0.16", "N6 2.961 -0.824 -0.567 -2.31 -0.14", "N7 -1.551 1.711 -0.606 -2.40 -0.94", "N8 -1.547 -0.013 1.808 -2.40 -0.95", "N9 -3.030 -0.887 -0.604 -2.39 -0.82", "Al10 0.006 -0.889 2.338 +2.39 -0.53", "Al11 -1.545 1.748 2.412 +2.40 -0.57", "Al12 0.003 2.561 -0.041 +2.39 -0.50", "Al13 0.039 -0.874 -2.440 +2.39 -0.51", "Al14 1.565 1.747 2.383 +2.39 -0.36", "Al15 0.045 -2.629 -0.040 +2.39 -0.47", "Al16 3.096 -0.907 2.381 +2.39 -0.32", "Al17 -1.541 1.741 -2.484 +2.39 -0.56", "N18 -1.520 -0.031 -3.119 -2.40 -0.57", "N19 1.563 -0.025 -3.153 -2.40 -0.63"]}, "references": {"B_Al(0)": "One B lies on a 4-fold site of Al, with 4 N at 1.66 to 1.68 Å.", "Be_Al(-1)": "One Be lies on a 4-fold site of Al, with 4 N at 1.83 to 1.84 Å."}, "primitive_cell_Å": ["3.1071 0.0000 0.0000", "-1.5536 2.6908 0.0000", "0.0000 0.0000 4.9789"], "supercell_matrix": [[-4, 0, 0], [1, -2, 2], [2, 5, 0]], "nearest_image_Å": 12.4}, "run_times": ["r²SCAN relaxation in VASP, with core levels and a triplet's single point, 3 runs (160 atoms): 412 to 589 s each on 16 vCPUs (AMD EPYC, Intel Xeon).", "r²SCAN relaxation of the perfect cell in VASP, with core levels (160 atoms): 205 s on 16 vCPUs (AMD EPYC).", "r²SCAN single point in VASP, and its Bader charges in critic2, 4 runs (160 atoms): 178 to 406 s each on 16 vCPUs (AMD EPYC, Intel Xeon).", "r²SCAN single points without a core hole and with each, in VASP, from a semilocal warm-up, 4 runs (160 atoms): 277 to 547 s each on 16 vCPUs (AMD EPYC).", "HSE06 single point without a core hole, in VASP, from a semilocal warm-up, 4 runs (160 atoms): 310 to 627 s each on 16 vCPUs (AMD EPYC, Intel Xeon).", "HSE06 single point with a core hole, in VASP, from a semilocal warm-up, 6 runs (160 atoms): 400 to 581 s each on 16 vCPUs (AMD EPYC).", "PBEsol single points without a core hole and with each, in VASP, from a semilocal warm-up, 4 runs (160 atoms): 100 to 278 s each on 16 vCPUs (AMD EPYC, Intel Xeon).", "PBEsol single point without a core hole, in VASP, from a semilocal warm-up (160 atoms): 59 s on 16 vCPUs (Intel Xeon)."]}